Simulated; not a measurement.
{"formula": "Mg2ZnIn3", "space_group": "Cm", "property": "optical response and colour of a metal", "method": {"name": "r²SCAN", "program": "dft", "known_error": "In our tests on 21 metals, its reflectance near 633 nm missed the measured one by 4 percentage points in the median, but by 19 to 28 in copper, TiN and AuAl₂, and in an earlier test by 38 in VN."}, "notes": ["The spectrum is that of independent particles, without local fields or spin–orbit coupling. The free electrons' damping isn't calculated, but taken as 0.1 eV. The transitions between bands are smeared by 0.1 eV, and their lifetimes, which would smooth peaks and dips, are left out.", "A reflectance is a flat surface's at normal incidence, and the colour is that of its mirror reflection in daylight. They and ε are means over polarisations. The film is free-standing and has that mean ε, and the sunlight is AM1.5G. The sphere is far smaller than the wavelength, and a value for a range is a mean over photon energy.", "The lowest plasmon is taken as the first energy at which ε₁ rises through zero with an ε₂ under 2, or under 5 if that zero is sharp. The strongest peak of energy loss can lie far higher. Over 8 eV ε₁ often grazes zero, so the plasmon can be many eV wide, and another zero could have counted. Its energy hasn't been tested against measurement."], "caution": "The crystal's structure or ground state is in some doubt; see the notes after the results.", "structure": {"cell": {"a": 10.538, "b": 4.473, "c": 6.409, "beta": 117.56}, "sites": [["Mg", "2a", 0, 0, 0], ["Mg", "2a", 0.048, 0, 0.5479], ["Zn", "2a", 0.3815, 0, 0.6498], ["In", "2a", 0.375, 0, 0.1808], ["In", "2a", 0.677, 0, 0.9217], ["In", "2a", 0.7158, 0, 0.4414]], "relaxed_in": "r²SCAN", "starting_structure": "a guess, made by putting other elements into a structure that a learned potential had relaxed, and scaling its cell"}, "values": {"unscreened_plasma_energy_of_free_electrons_eV": 8.42, "least_unscreened_plasma_energy_over_polarisations_eV": 7.59, "polarisation_of_plasmon_and_onset": "in the direction in which the crystal conducts best", "lowest_plasmon_eV": 11.38, "interband_onset_eV": null, "reflectance_percent": {"450 nm": 84, "550 nm": 86, "633 nm": 84, "650 nm": 84}, "permittivity_at_633_nm": {"ε1": -35, "ε2": 27}, "interband_ε2": {"0.5 eV": 134, "0.75 eV": 62, "1 eV": 42, "1.25 eV": 30, "1.5 eV": 24, "2 eV": 23, "3 eV": 6.4, "5 eV": 1.2}, "plasmonic_quality_−ε1/ε2_at_633_nm": 1.3, "colour_CIELAB": {"L*": 94, "a*": -1, "b*": 1, "C*": 1}, "sunlight_absorbed_by_an_opaque_piece_percent": 14, "daylight_through_a_10_nm_film_percent": 14, "width_of_hyperbolic_range_eV": 0.0, "absorption_of_a_small_sphere_in_water_um2_per_um3": {"400 to 700 nm": 5.6, "700 to 1350 nm": 1.7}, "mean_interband_ε2_from_800_to_2500_nm": 50}, "ground_state": {"method": "r²SCAN", "program": "dft", "energy_above_hull_meV_per_atom": 84, "magnetic_order": "none"}, "notes_on_the_results": {"notes": ["The free electrons' plasma energy is 8.42 eV (9.2 perpendicular to the bc plane, 8.4 along c and 7.6 along b). The plasmon is given for light polarised in the direction in which the crystal conducts best. With the transitions between bands, the lowest plasmon lies at 11.38 eV, where that polarisation's ε₁ rises through zero and ε₂, with the free electrons' part, is 0.15.", "For light polarised in the direction in which the crystal conducts best, the ε₂ of the transitions between bands is already over 1 at 0.3 eV, the lowest energy that is looked at, so no onset is given. But it falls under 1 higher up. Counting only energies below 5 eV, it stays there longest from 4.53 eV, and that stretch lasts up to 20 eV, as far as is looked. A clear window, in which it stays under 1 just above the plasmon, is looked for only where the plasmon lies under 5 eV.", "At 633 nm, by axis, ε is −41 + 13i at 40° from a, −38 + 50i along b and −25 + 17i at 12° from c. Depending on the polarisation, the reflectance runs from 80 to 91%, a contrast of 11 points.", "The absorption of a small sphere of it in water has no strong, clear peak between 0.5 and 5 eV, but rises to 104 μm² per μm³ by 5 eV. The sphere's plasmon needs ε₁ near −3.5 and a small ε₂.", "The remaining notes are on the crystal's structure and ground state.", "The crystal's relaxation moved far from the starting structure."]}, "run_times": {"this_property": ["r²SCAN single point with independent-particle optics (6 atoms, 480 k-points, 240-point k-mesh for the optics, 77 bands, k·p interpolation between the k-points): 2.2 min on 4 vCPUs (AMD EPYC)."]}}